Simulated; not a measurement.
{"formula": "BaSeS2", "space_group": "P-42_1m", "property": "band gap", "method": {"name": "HSE06, without phonons or spin–orbit coupling, but for the values that name the coupling", "program": "dft", "known_error": "In our tests on 150 semiconductors to which it gave 1 to 4 eV, HSE06 missed the measured gap by 0.3 eV on average, and was up to about 1 eV too narrow in ionic ones."}, "structure": {"cell": {"a": 7.051, "c": 4.088}, "sites": [["Ba", "2a", 0, 0, 0], ["Se", "2c", 0, 0.5, 0.1783], ["S", "4e", 0.1855, 0.6855, 0.4838]], "relaxed_in": "r²SCAN+rVV10", "starting_structure": "a calculated one from the Open Quantum Materials Database"}, "values": {"band_gap_eV": 2.25, "gap_type": "direct", "valence_top_at": "Γ", "conduction_bottom_at": "Γ", "least_direct_gap_eV": 2.25, "band_gap_with_spin_orbit_eV": 2.24}, "ground_state": {"method": "r²SCAN+rVV10", "program": "dft", "energy_above_hull_meV_per_atom": 0, "band_gap_eV": 1.57, "magnetic_order": "none"}, "notes_on_the_results": {"notes": ["The gap with spin–orbit coupling is HSE06's, less the 0.01 eV that the coupling takes from the gap in r²SCAN on this structure."]}, "run_times": {"this_property": ["HSE06 single point with band energies (8 atoms, 54 k-points, bands at 3 k-points): 27 s on 16 vCPUs (AMD EPYC).", "r²SCAN single point, 2 runs (8 atoms): 6 s (48 k-points) and 11 s (180 k-points) on 4 vCPUs (AMD EPYC).", "r²SCAN single point with band energies, 2 runs (8 atoms, 48 k-points): 8 s (bands at 3 k-points) and 14 s (bands at 54 k-points) on 4 vCPUs (AMD EPYC).", "r²SCAN+SOC single point with band energies (8 atoms, 48 k-points, with a search for the band edges over many further k-points): 23 s on 16 vCPUs (AMD EPYC).", "Together these used 16 vCPU-minutes.", "Of these, the runs added for a study of the band edges with spin–orbit coupling (methods run: r²SCAN, r²SCAN+SOC) used 8.7 vCPU-minutes.", "A calculation may also rest on runs that weren't added for it."]}}